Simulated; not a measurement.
{"formula": "KMoSbO5", "space_group": "P2_1/c", "property": "elastic stiffness", "method": {"name": "r²SCAN, from the stresses under strains of about 1% with the atoms relaxed, at 0 K", "program": "dft", "known_error": "In our tests of r²SCAN on semiconductors and insulators without moments, the bulk modulus was typically 6% from the measured one (167 crystals), and the shear modulus 4%, mostly too high (57)."}, "notes": ["The constants are the independent ones, in Voigt's notation, with x along a and y in the plane of a and b.", "The first three moduli are a polycrystal's, as Hill's means of Reuss's and Voigt's bounds, and they give the sound speeds and the Debye temperature. The hydrostatic bulk modulus is a single crystal's, in the limit of zero pressure. The minimum conductivity is Cahill's estimate of what vibrations alone would carry in the same solid fully disordered, at high temperature, and isn't the crystal's.", "An elastically stable crystal can still have unstable vibrations.", "The values leave out spin–orbit coupling.", "The remaining notes are on the crystal's structure and ground state.", "In a wide-gap oxide of Ti, V, Nb, Ta, Mo or W, the gap in r²SCAN is typically 0 to 15% below the measured edge of absorption, by our tests."], "values": {"bulk_modulus_GPa": 27.9, "shear_modulus_GPa": 16.1, "young_modulus_GPa": 40.6, "poisson_ratio": 0.26, "elastically_stable": true, "elastic_constants_GPa": {"C11": 67.7, "C12": 27.3, "C13": 18.8, "C22": 34.8, "C23": 14.2, "C33": 43.6, "C44": 19.7, "C55": 19.7, "C66": 19.1, "C15": -0.4, "C25": 2.0, "C35": -2.2, "C46": 7.2}, "density_g_per_cm3": 3.94, "hydrostatic_bulk_modulus_GPa": 26.2, "bulk_modulus_bounds_GPa": [26.2, 29.6], "shear_modulus_bounds_GPa": [14.9, 17.4], "universal_anisotropy_index": 0.99, "bulk_over_shear_modulus": 1.73, "young_moduli_along_x_y_z_GPa": [44.6, 22.3, 36.2], "linear_compressibilities_along_x_y_z_per_TPa": [2.13, 20.9, 15.2], "longitudinal_sound_speed_km_per_s": 3.54, "transverse_sound_speed_km_per_s": 2.03, "mean_sound_speed_km_per_s": 2.25, "debye_temperature_K": 257, "minimum_lattice_thermal_conductivity_W_per_m_K": 0.62}, "structure": {"cell": {"a": 9.209, "b": 11.311, "c": 5.721, "beta": 107.58}, "sites": [["K", "4e", 0.1108, 0.1463, 0.0437], ["Mo", "4e", 0.2128, 0.5885, 0.0679], ["Sb", "4e", 0.4655, 0.1645, 0.7849], ["O", "4e", 0.0592, 0.6507, 0.14], ["O", "4e", 0.1643, 0.5685, 0.7532], ["O", "4e", 0.2622, 0.0537, 0.7179], ["O", "4e", 0.3577, 0.2385, 0.4668], ["O", "4e", 0.3796, 0.6805, 0.1668]], "relaxed_in": "r²SCAN", "starting_structure": "a calculated one from the Materials Project"}, "ground_state": {"method": "r²SCAN", "program": "dft", "energy_above_hull_meV_per_atom": 0, "magnetic_order": "none"}, "run_times": {"this_property": ["r²SCAN relaxation in a fixed cell for the elastic constants, 9 runs (32 atoms, 40 k-points): from 25 s (4 steps) to 89 s (7 steps) on 16 vCPUs (AMD EPYC), summing to 6.7 min."]}}